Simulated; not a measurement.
{"formula": "Ca3YAu4", "space_group": "Im-3m", "property": "orbital make-up of the electronic states", "method": {"name": "r²SCAN, with Löwdin's projections of the states", "program": "our DFT code", "known_error": "In our tests on 61 crystals, our DFT code and VASP agreed within 0.05 eV on a centre and 1 point on a share nine times in ten, but another choice of orbitals often changes a share by 10 to 60% of itself, and typically moves a centre by 0.1 eV, or by 0.3 for an early metal's d and 0.7 for a metal's p."}, "notes": ["Our DFT code projects the states on free atoms' orbitals, made orthogonal by Löwdin's method, and our own script averages over energy, so counts and shares are approximate.", "A shell's centre is the mean energy of the middle 80% of its filled states, over all its element's atoms, and its marks are the means around their 10% and 90% points. Its count includes its share of the bonds, so a formally empty shell has one too.", "Energies are from the Fermi level, and states are counted down to −12 eV, or −17 for Y 4d. A shell may have gaps between its marks, so its centre is a mean and needn't be a level. Weight in a distant band can pull a mark far out, and the centre too.", "Densities of states are of both spins, and are converged to about 5%, except beside narrow peaks and in dips. Those at the Fermi level are averaged over about 0.1 eV, so beside a steep edge they take in its tail.", "The empty d shell of Ca is projected on for the shares, and not for the counts.", "The d shells of Ca and Y are wide enough to take in part of the neighbours' states, so their weight in the filled states and at the Fermi level can be too high.", "These states are calculated without spin–orbit coupling, which would split Au 5d."], "caution": "Some of these results are doubtful; see the notes after them.", "values": {"filled_shells": {"Y 4d": {"electrons_per_atom": 2.3, "centre_eV": -2.34, "lower_mark_eV": -5.4, "upper_mark_eV": -0.2}, "Au 5d": {"electrons_per_atom": 9.8, "centre_eV": -4.79, "lower_mark_eV": -5.4, "upper_mark_eV": -4.1}}, "states_at_the_fermi_level_per_eV_per_atom": 0.64, "mean_states_per_eV_per_atom_in_ranges_from_the_fermi_level": {"−1.5 to 0 eV": 0.38, "−0.3 to 0 eV": 0.63, "0 to 0.3 eV": 0.66, "0 to 1.5 eV": 0.49}, "shares_at_the_fermi_level_percent": {"Ca 3d": 30, "Y 4d": 22, "Au 5d": 5, "the rest": 43}, "states_at_the_fermi_level_per_eV_per_atom_of_its_element": {"Ca 3d": 0.51, "Y 4d": 1.15, "Au 5d": 0.065}}, "structure": {"cell": {"a": 7.183}, "sites": [["Ca", "6b", 0, 0.5, 0.5], ["Y", "2a", 0, 0, 0], ["Au", "8c", 0.25, 0.25, 0.25]], "relaxed_in": "r²SCAN", "starting_structure": "a calculated one from the Alexandria database"}, "ground_state": {"method": "r²SCAN", "program": "our DFT code", "energy_above_hull_meV_per_atom": 41, "magnetic_order": "none"}, "notes_on_the_results": {"notes": ["Within 1.5 eV of the Fermi level the density of states, per eV and atom and averaged over about 0.1 eV, is highest (0.67) at +0.15 eV. It stays above half of that from −0.72 to +1.18 eV. Within 1.5 eV of the Fermi level it is lowest (0.13) at the lower end of that range.", "The rest of the states lies in shells that aren't named, such as most elements' outer s, or in no orbital, as between the atoms. At the Fermi level it is so large that the named shells are a poor description. Most metals' empty p shells aren't projected on, so their neighbours' counts and shares take in part of that weight."]}, "run_times": {"this_property": ["Our DFT code, r²SCAN single point with density of states, 2 runs (8 atoms, 7×7×7 k-mesh, 13×13×13 k-mesh for the density of states): 24 to 25 s each on 4 vCPUs (AMD EPYC).", "Of these, the runs added for the analysis of the shells (methods run: r²SCAN) used 1.7 vCPU-minutes.", "Of these, the runs added for the analysis of the Fermi level (methods run: r²SCAN) used 96 vCPU-seconds.", "A calculation may also rest on runs that weren't added for it."]}}